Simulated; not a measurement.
{"formula": "LiInSn2Cl6", "space_group": "R3", "property": "one free layer's structure and bands, and the energy to peel it off the crystal", "method": {"name": "r²SCAN+rVV10, with HSE06 for the gap that is marked so", "program": "dft", "known_error": "In our tests its exfoliation energies lay within the wide scatter of measurements for three crystals and 35% under the one measurement for a fourth, the gaps of 11 monolayers were on average a fifth narrower than tunnelling spectra give on a substrate (which itself narrows them), and the ionisation energies of three dichalcogenides were within 0.15 eV of the usual values on a substrate, so that with the narrow gaps their affinities came out 0.4 to 0.6 eV too large, while wide-gap BN's ionisation energy was 1.5 eV too small. Those tests were all without HSE06."}, "notes": ["The layer is polar, so its ionisation energies and affinities are for its lower face and then its upper one, by the heights in its structure.", "The layer's other figures leave out spin–orbit coupling.", "The layer was relaxed with about 14 Å of vacuum between its images, keeping its symmetry, and wasn't tested for distortions or unstable vibrations. Its cell is converged to about 0.3% by its stress, with any steps made between relaxations in fixed cells.", "The space group and the ground state are the bulk crystal's, as are the sizes of the errors in the later notes, though their warnings about the method hold for the layer too.", "The remaining notes are on the crystal's structure and ground state.", "The gap of a halide in r²SCAN+rVV10 is typically 25 to 35% too narrow, by our tests."], "caution": "Some of these results are doubtful; see the notes after them.", "values": {"exfoliation_energy_meV_per_Å2": 14.3, "exfoliation_energy_meV_per_atom": 58, "layer_band_gap_eV": 3.52, "layer_gap_is_direct": false, "layer_least_direct_gap_eV": 3.76, "layer_valence_top_at": "Γ", "layer_conduction_bottom_at": "K", "layer_band_gap_hse06_eV": 3.97, "layer_band_gap_with_spin_orbit_eV": 3.46, "layer_ionisation_energy_eV": [5.37, 5.6], "layer_electron_affinity_eV": [1.86, 2.08], "layer_step_in_vacuum_level_eV": 0.23, "layer_magnetic_order": "none", "layer_thickness_between_outermost_nuclei_Å": 5.75, "layer_strain_when_freed_percent": -1.3, "layer_spacing_in_the_crystal_Å": 6.92, "shortest_contact_between_layers_Å": 3.36}, "structure": {"free_layer": {"layer_group_in_its_standard_setting": "p3", "cell": {"a": 6.783, "b": 6.783, "gamma": 120.0}, "columns": ["element", "x", "y", "height_Å"], "atoms": [["Li", 0.0, 0.0, 0.243], ["In", 0.3333, 0.6667, 2.877], ["Sn", 0.3333, 0.6667, -2.877], ["Sn", 0.6667, 0.3333, -0.037], ["Cl", 0.0634, 0.3282, -1.541], ["Cl", 0.2648, 0.9366, -1.541], ["Cl", 0.6718, 0.7352, -1.541], ["Cl", 0.3332, 0.2905, 1.512], ["Cl", 0.7095, 0.0427, 1.512], ["Cl", 0.9573, 0.6668, 1.512]], "relaxed_in": "r²SCAN+rVV10"}, "bulk_crystal": {"cell": {"a": 6.875, "c": 20.762}, "sites": [["Li", "3a", 0, 0, 0], ["In", "3a", 0, 0, 0.4693], ["Sn", "3a", 0, 0, 0.1917], ["Sn", "3a", 0, 0, 0.6602], ["Cl", "9b", 0.0076, 0.3977, 0.5913], ["Cl", "9b", 0.0437, 0.7119, 0.7346]], "relaxed_in": "r²SCAN+rVV10", "starting_structure": "a calculated one from the Alexandria database"}}, "ground_state": {"method": "r²SCAN+rVV10", "program": "dft", "energy_above_hull_meV_per_atom": 88, "magnetic_order": "none"}, "notes_on_the_results": {"notes": ["Where the edges lie is less sure than the gap, since other valleys may come close.", "In HSE06, by the DFT code, at the same positions and without spin–orbit coupling or a dipole correction, the layer's gap is 3.97 eV, indirect by 0.24 eV. The crystal's gap in HSE06 is 3.10 eV.", "In the DFT code's r²SCAN+rVV10, with no dipole correction, the layer's gap is 3.46 eV with spin–orbit coupling and 3.53 eV without.", "The shortest contact between the crystal's layers is Sn–Cl, which may be partly a chemical bond, unlike those in the van der Waals crystals of our tests."]}, "run_times": {"this_property": ["r²SCAN+rVV10 single point, 7 runs (10 atoms): from 14 s to 25 s (both of those: 4×4×4 k-mesh) on 4 vCPUs (Intel Xeon), summing to 2.0 min.", "r²SCAN+rVV10 relaxation in a fixed cell, 6 runs (10 atoms, 16 k-points, cell with vacuum): from 10 s (8 steps) to 34 s (10 steps) on 16 vCPUs, summing to 2.1 min.", "r²SCAN+rVV10 single point with band energies, 5 runs (10 atoms, cell with vacuum): from 11 s (16 k-points, bands at 17 k-points) to 29 s (16 k-points, bands at 50 k-points) on 16 vCPUs (Intel Xeon), summing to 91 s.", "r²SCAN+rVV10 single point with band energies (10 atoms, 12 k-points, bands at 15 k-points, cell with vacuum): 39 s on 4 vCPUs (Intel Xeon).", "HSE06 single point with band energies, 2 runs (10 atoms): 38 s (50 k-points, bands at 2 k-points) and 47 s (9 k-points, bands at 3 k-points, cell with vacuum) on 16 vCPUs (Intel Xeon).", "r²SCAN+rVV10+SOC single point with band energies (10 atoms, 9 k-points, bands at 11 k-points, cell with vacuum): 29 s on 16 vCPUs (Intel Xeon).", "Together these used 99 vCPU-minutes."]}}